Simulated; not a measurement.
{"film": "amorphous Ga–Zn oxide (Ga:Zn = 2:1)", "defect": "one Cl in place of an O", "series": "Cl atoms in place of O in amorphous Ga–Zn oxide (Ga:Zn = 2:1), from site to site", "method": "Plane-wave PAW DFT in our DFT code, at the one k-point (¼, ¼, ¼) and at the film's own fixed lattice. r²SCAN found the structures, with the middle of a smooth cutoff at 330 eV in the searches and then at 540 eV. HSE06, DD-PBE0 and HISS are single points at those structures, at 510 eV. DD-PBE0 has 1/ε∞ = 0.313 of exact exchange, by the film's calculated ε∞, and HISS is a double range-separated hybrid. An even number of electrons was relaxed without spin, and then tested for a lower magnetic state in r²SCAN, but not in the hybrids. \"HSE06, relaxed\" is no single point, but has each structure converged again in HSE06. At each charge DFT relaxed starting structures about the site. Where a first round of those gave a form of the wanted sort, with an even number of electrons, a learned potential proposed more. The lowest form of that sort was taken, which needn't be the lowest in the cell. Where hops were searched, it then settled, step by step, into any lower minimum that it reaches with its charge kept, either over less than 0.2 eV or, if that minimum is no hop away, by a way no higher than its lowest hop. The film wasn't annealed about it. At +1 it's the ion Cl⁻ at the chosen O's site, or within 2.5 Å of it. At −1, r²SCAN searched for a form that traps two further electrons on metals, of which one lies within 4.2 Å of that site or of the ion. Where there is none, or the level (+1/−1) lies over the conduction edge, it's a shallow donor as far as this search shows, and any such trap is at most metastable. Its starts had the ion at or beside its site, so that form and level are for an ion that has had no time to diffuse away. Parting into a neutral vacancy and a distant ion is often lower, and is estimated apart, where both were calculated. That adds the vacancy's formation energy to that of the added ion that is its cell's lowest in r²SCAN, with no interaction or barrier. Charge 0 wasn't searched, since all three traps of one electron that we tested gave it to the band in a larger cell. A formation energy has the Fermi level at the same method's conduction edge, counts Cl from ½Cl₂ and O from ½O₂ at rest, and has Kumagai and Oba's correction for a charge's images. A level (q/q′) is the Fermi level at which those charges' lowest forms tie. Unless they say otherwise, levels are counted from the same method's conduction edge in the perfect cell, with its atoms at rest, so a positive one is in the band. The valence edge is that cell's highest filled level, and a level under it means that the holes would rather be in the band. Two charges' forms may lie at different places, and what is calculated from both then includes the energy of that move. The edges are from a 2×2×2 mesh through Γ. Electrons that spread over more than a quarter of the atoms are the band's, and give no value. Atoms' charges and spins, lengths and harmonic wavenumbers are r²SCAN's, the last with all but the defect's own atoms held. A free energy adds the ideal gases, those atoms' modes and an O₂'s spin states, less the chosen O's three modes for each O of the film that those atoms include or replace, and no other change in the film's vibrations or edges. To see whether the glass itself had relaxed, each of r²SCAN's forms was undone and relaxed, which can miss a gain. A form one hop away wasn't, and may include one. It's the end of a hop that was recorded, and others may end lower. In, Ga and Zn count as bonded to O, F or N within 2.65, 2.35 and 2.5 Å, and to Cl within 0.35 more. Two anions are bonded within 2.1 Å, or 2.3 with Cl. A metal's count of O leaves out an added O₂. Its bond to O is broken or made if it passes that length by 0.15 Å on both sides. Coordinates are in Å from the middle of the defect's anions, or from the O that has most of a lone hole, as are a form's distances to the chosen site and to other forms. The film's change leaves out any atom that is added or taken out, with its bonds.", "film's_making": "The film is modelled by 8 cubic, periodic and stoichiometric cells of 168 atoms, with no surface and no hydrogen of their own. A learned potential cooled each from a melt, at 10 K/ps from 1,900 to 700 K, at no pressure. r²SCAN relaxed the cells to zero pressure, though a cube keeps a shear stress of about 1 GPa, and aged them: it put a vacancy (neutral, and +2) or a proton at each O, or a hydride beside each metal atom, relaxed, undid that and relaxed again, and kept any form that was over 0.04 eV lower with no O–O or metal–metal bond. A wider search can still find lower ones. A sputtered or ALD film isn't made so, and its structure may differ.", "known_errors": "At 30 sites of ten such defects in three compositions, r²SCAN's search was repeated with up to twice the starts and other random shakes. Of their 55 forms, 51 kept their energy within 0.05 eV. The other four differed by 0.3 to 0.5 eV (20 to 35% of r²SCAN's mean gap), two each way, so a search can miss a lower form. The two that fell were among the five traps beside F or Cl, so the level (+1/−1) may well be too high, there by 0.15 eV. In cells four times as large, relaxed again in r²SCAN at the lower cutoff and with no new search, 55 formation energies moved by 0.13 eV, and 39 levels by 0.12 (root mean squares; both about 9% of that gap). Those of charged added O, of two holes and of two trapped electrons moved by up to 0.5. At the same structures, 16 r²SCAN levels differed in VASP by 0.04 eV, and 47 formation energies by 0.08 (root mean squares; 3 and 6% of that gap). At 15 sites this defect's formation energy at +1 was higher there, by 0.13 eV (9%) on average, for a reason that we haven't traced. From each method's conduction edge, 27 two-electron levels of added O, and of N, F or Cl in an O's place, lay on average 0.60 eV higher in r²SCAN than in the RPA with G₀W₀'s edge, and 0.42 higher in HSE06 (20 and 14% of G₀W₀'s gap). DD-PBE0's and HISS's differed from the RPA's by 2 and 4% of it (root mean squares).", "lab_check": "No energy or level of this defect in an amorphous film was compared with a measurement, so those and their trends with composition are unchecked. In crystals, the enthalpies of making ZnCl₂, GaCl₃ and InCl₃ from their metals' oxides and Cl₂, with O₂ given off, were compared with measured ones, at 298 K and with r²SCAN's harmonic modes. HSE06's were 0.06 eV off for each Cl (a root mean square; 25% of these small enthalpies), within our bar of 0.2 eV, r²SCAN's 28%, DD-PBE0's 24% and HISS's 9%. HSE06's changes between metals were off by 12% of the measured changes, within our bar of 50%. None has dispersion, which would lower these open crystals, so errors may cancel there. HSE06's gap of amorphous InGaZnO₄ is 21% under measured ones, and DD-PBE0's and HISS's are 8 to 9% over.", "cell": {"atoms": "Ga48 Zn24 O96", "side_Å": 12.84, "film's_density_g/cm³": 5.08}, "site": "cell 6, site 79 (Ga3), an O that was chosen at random, apart from its cell's others", "that_O_in_the_perfect_film": {"its_metals_(and_how_many_O_each_has)": "Ga at 1.87 Å (4 O), Ga at 1.90 Å (4 O), Ga at 1.94 Å (4 O)", "Bader_charge_e": -1.31, "electron's_potential_energy_over_the_mean_at_O_eV": -0.77, "atoms_within_3.5_Å_of_it_xyz": "O 0.00 0.00 0.00; Ga 0.23 1.78 -0.54; Ga 1.59 -0.95 -0.40; Ga -0.93 -0.46 1.63; O 0.58 -0.93 2.51; O 1.97 1.70 -1.07; O 2.80 -0.63 0.95; O 0.13 2.91 0.94; O -2.26 -1.66 1.26; O -3.05 0.58 -0.57; O -1.61 -2.00 -1.86; O -0.95 2.48 -1.72; O -1.59 1.03 2.61; O 2.35 -0.71 -2.15; Zn -2.96 -1.44 -0.59; O 1.74 -2.75 -0.81; Ga 1.88 0.38 2.91"}, "cell's_gap_eV": {"r²SCAN": 2.04, "HSE06": 3.28, "DD-PBE0": 4.63, "HISS": 4.24, "HSE06, relaxed": 3.31}, "calculated_static_permittivity_in_the_correction": 10.4, "charges": [{"charge": "+1", "starting_structures": "26", "it_is": "a chloride ion", "its_anions": [{"atom": "Cl", "its_metals_(and_how_many_O_each_has)": "Ga at 2.25 Å (3 O), Ga at 2.46 Å (3 O)", "Bader_charge_e": -0.62}], "from_the_chosen_site_Å": 0.38, "film's_change": {"furthest_move": "Ga by 0.94 Å", "move_over_0.5_Å": "1 Ga and 1 O", "bonds_made": "1 Ga–O"}, "atoms_within_3.5_Å_xyz": "Cl 0.00 0.00 0.00; Ga 2.04 -0.92 -0.16; Ga -0.88 -0.50 2.25; Ga 0.70 2.70 -0.59; O -1.49 -2.02 -1.56; O -2.90 0.60 -0.27; O 2.25 1.81 -0.79; O 0.80 -0.83 2.81; O -2.12 -1.64 1.61; Zn -2.80 -1.43 -0.26; O -0.77 2.62 -1.59; O 0.46 2.99 1.27; O 3.03 -0.53 1.29; Ga -2.37 1.73 -1.64; O 2.76 -0.63 -1.89; O 2.06 -2.70 -0.59; O -1.38 1.14 2.99", "its_own_atoms'_wavenumbers_cm⁻¹": [291, 215, 164], "formation_energy_eV": {"r²SCAN": 2.65, "HSE06": 3.04, "DD-PBE0": 3.54, "HISS": 3.43, "HSE06, relaxed": 3.06}, "of_which_the_images'_correction_in_r²SCAN_eV": 0.1, "to_add_for_a_free_energy_eV": {"against": "1 bar of Cl₂ and 0.2 bar of O₂", "100 °C": -0.05}}, {"charge": "−1", "starting_structures": "45, of which 15 shared their charge with a band, or had no bond to hold it", "it_is": "a chloride ion, with two electrons trapped near it", "its_anions": [{"atom": "Cl", "its_metals_(and_how_many_O_each_has)": "Ga at 2.18 Å (3 O)", "Bader_charge_e": -0.65}], "trapped_electrons": {"of_the_highest_filled_level": "Ga with 3 O has 20% (and gains 0.62 e), Ga with 3 O has 19% (and gains 0.59 e)", "closest_of_those_metals": "Ga–Ga at 2.57 Å, against 3.33 in the perfect film"}, "from_the_chosen_site_Å": 1.62, "film's_change": {"furthest_move": "O by 0.73 Å", "move_over_0.5_Å": "2 O and 1 Ga"}, "atoms_within_3.5_Å_xyz": "Cl 0.00 0.00 0.00; Ga 2.09 0.08 0.61; O -2.27 -1.02 -0.93; Ga 0.04 2.72 0.93; Ga -0.93 1.05 2.62; Zn -1.76 0.16 -2.40; O 2.44 -1.73 0.36; O 2.80 0.39 -1.12; Ga -1.42 -2.62 -0.98; O 1.82 2.61 0.17; Zn -3.12 -0.27 0.62; O -2.27 -0.26 2.40; O -0.38 -3.30 0.33; O -0.17 0.93 -3.26", "its_own_atoms'_wavenumbers_cm⁻¹": [348, 176, 106], "trapped_electrons'_Kohn–Sham_level_from_the_conduction_edge_eV": {"r²SCAN": -1.12, "HSE06": -1.88, "DD-PBE0": -3.07, "HISS": -2.53, "HSE06, relaxed": -1.85}, "formation_energy_eV": {"r²SCAN": 3.41, "HSE06": 3.31, "DD-PBE0": 2.81, "HISS": 3.26, "HSE06, relaxed": 3.28}, "of_which_the_images'_correction_in_r²SCAN_eV": 0.14, "to_add_for_a_free_energy_eV": {"against": "1 bar of Cl₂ and 0.2 bar of O₂", "100 °C": -0.06}}], "between_the_charges'_forms_in_r²SCAN_Å": {"+1 and −1": 1.4}, "levels_from_the_conduction_edge_eV": {"(+1/−1)": {"r²SCAN": 0.38, "HSE06": 0.13, "DD-PBE0": -0.37, "HISS": -0.08, "HSE06, relaxed": 0.11}}, "stablest_of_these_charges_at_the_conduction_edge,_before_any_hop": {"r²SCAN": "+1", "HSE06": "+1", "DD-PBE0": "−1", "HISS": "−1", "HSE06, relaxed": "+1"}, "those_methods_agree_on_it": false, "formation_energy_of_this_site's_bare_vacancy,_before_any_settling_elsewhere,_by_charge_eV": {"+2": {"r²SCAN": 5.1, "HSE06": 5.56, "DD-PBE0": 6.81, "HISS": 6.8, "HSE06, relaxed": 5.59}, "0": {"r²SCAN": 4.32, "HSE06": 4.23, "DD-PBE0": 4.4, "HISS": 4.76, "HSE06, relaxed": 4.23}}, "energy_of_filling_it_from_½Cl₂,_with_electrons_at_the_conduction_edge_eV": {"from charge 0 to +1": {"r²SCAN": -1.66, "HSE06": -1.19, "DD-PBE0": -0.86, "HISS": -1.34, "HSE06, relaxed": -1.18}, "from charge +2 to +1": {"r²SCAN": -2.45, "HSE06": -2.51, "DD-PBE0": -3.27, "HISS": -3.37, "HSE06, relaxed": -2.53}}, "if_it_parts_into_that_vacancy_and_a_distant_ion": {"added_ions_compared_in_this_cell": 1, "formation_energy_of_the_lowest_at_−1_eV": {"r²SCAN": -1.56, "HSE06": -1.5, "DD-PBE0": -2.12, "HISS": -1.97, "HSE06, relaxed": -1.51}, "its_sum_with_the_neutral_vacancy's_eV": {"r²SCAN": 2.76, "HSE06": 2.74, "DD-PBE0": 2.28, "HISS": 2.8, "HSE06, relaxed": 2.72}, "that_sum_over_the_searched_form_at_−1_eV": {"r²SCAN": -0.65, "HSE06": -0.57, "DD-PBE0": -0.52, "HISS": -0.46, "HSE06, relaxed": -0.57}, "level_(+1/−1)_with_that_sum,_from_the_conduction_edge_eV": {"r²SCAN": 0.05, "HSE06": -0.15, "DD-PBE0": -0.63, "HISS": -0.31, "HSE06, relaxed": -0.17}}, "repeats": [{"method": "Exact exchange with RPA correlation in our DFT code, on r²SCAN's orbitals, with a screening cutoff of 200 eV and at the same k-point and structures. The program warns of so coarse a mesh, but in one InGaZnO₄ cell a 2×2×2 one moved a level and two barriers of vacancies or H by under 0.01 eV (about 1% of a barrier). The gap and the edge are G₀W₀'s, on r²SCAN, with a 2×2×2 mesh and a screening cutoff of 100 eV, and the images' correction is r²SCAN's.", "cell's_gap_eV": 4.01, "level_(+1/−1)_from_the_conduction_edge_eV": -0.33}], "notes": ["In r²SCAN, HSE06 and relaxed HSE06 it's a shallow donor here, unless the ion can leave its site behind, and this form at −1 is at most metastable."], "note_on_the_runs": "A run of rough relaxations has up to four, with the time of all and the steps of the longest.", "run_times": ["rough r²SCAN relaxations of a search, in our DFT code, 24 runs (168 atoms): 83 to 1,389 s each on 4 vCPUs (AMD EPYC, Intel Xeon).", "relaxations with a learned potential, and not DFT (168 atoms): 3 s on one shared H100.", "r²SCAN relaxation and single point, in our DFT code, 3 runs (168 atoms): 210 to 253 s each on 8 vCPUs (AMD EPYC).", "single points in HSE06, DD-PBE0, HISS, with the search for lower states, in our DFT code, 3 runs (168 atoms): 38 to 45 s each on one H100.", "HSE06 relaxation and single point, in our DFT code, 3 runs (168 atoms): 20 to 24 s each on one H100.", "r²SCAN force constants by finite differences, in our DFT code, 3 runs (168 atoms): 172 to 355 s each on 8 vCPUs (AMD EPYC, Intel Xeon).", "the molecule Cl₂ in each method, with its modes, in our DFT code (2 atoms): 270 s on 8 vCPUs (Intel Xeon).", "the molecule O₂ in each method, in our DFT code (2 atoms): 43 s on one H200.", "single point with r²SCAN, then GW, in our DFT code (168 atoms): 35 s on one H100.", "single point with r²SCAN, then the RPA, in our DFT code, 2 runs (168 atoms): 87 to 88 s each on one H100.", "single points in r²SCAN, HSE06, DD-PBE0, HISS, with the search for lower states, in our DFT code (168 atoms): 120 s on one H100.", "single points in HSE06, with the search for lower states, in our DFT code (168 atoms): 36 s on one H100."]}